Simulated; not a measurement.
{"formula": "Rb3Ti3O(PO4)3(P2O7)", "space_group": "Pca2_1", "property": "an insulator's quasiparticle gap, as photoemission measures it", "method": {"name": "G₀W₀, starting from the crystal as relaxed in r²SCAN", "program": "dft", "settings": {"start": "r²SCAN"}, "as_run": ["G₀W₀ from r²SCAN, by the DFT code, on the structure that r²SCAN relaxed in the DFT code, with the screening's full dependence on frequency and without spin–orbit coupling or phonons."], "by_quantity": ["band gap, least direct gap: G₀W₀ from r²SCAN"], "in_general": "One step of many-body perturbation theory corrects a starting functional's band edges for screened exchange and correlation. Excitons, phonons and spin–orbit coupling, which usually lower absorption edges, are left out. Started from r²SCAN it averaged 0.1 eV above 24 simple solids' measured gaps, and started from HSE06 0.3, scattering by 0.2. Those tests extrapolated the basis, where this calculation takes the DFT code's correction for it, and their errors needn't hold where compact d or f levels form a band edge. The DFT code calculates the quasiparticle levels. Our own scripts extrapolate them in k-points, apply the DFT code's correction for the incomplete basis, interpolate the corrections onto the crystal's denser bands, and for heavy atoms may estimate spin–orbit coupling from its effect in r²SCAN."}, "notes": ["G₀W₀ from r²SCAN, by the DFT code, on the structure that r²SCAN relaxed in the DFT code, with the screening's full dependence on frequency and without spin–orbit coupling or phonons."], "caution": "Some of these results are doubtful; see the notes after them.", "values": {"band_gap_by_G₀W₀_from_r²SCAN_in_eV": 5.0, "least_direct_gap_by_G₀W₀_from_r²SCAN_in_eV": 5.04, "excess_of_the_least_direct_gap_over_the_band_gap_by_G₀W₀_from_r²SCAN_in_eV": 0.04}, "structure": {"cell": {"a": 18.358, "b": 6.316, "c": 14.847}, "sites": [["Rb", "4a", 0.1486, 0.1321, 0], ["Rb", "4a", 0.1534, 0.1291, 0.5536], ["Rb", "4a", 0.176, 0.1513, 0.2785], ["Ti", "4a", 0.0444, 0.7439, 0.1528], ["Ti", "4a", 0.0514, 0.7441, 0.3897], ["Ti", "4a", 0.1476, 0.7524, 0.7811], ["P", "4a", 0.0025, 0.2457, 0.4204], ["P", "4a", 0.0101, 0.755, 0.6236], ["P", "4a", 0.1024, 0.2547, 0.7775], ["P", "4a", 0.2225, 0.641, 0.1284], ["P", "4a", 0.2269, 0.6437, 0.4373], ["O", "4a", 0.0164, 0.7587, 0.0198], ["O", "4a", 0.0285, 0.759, 0.5236], ["O", "4a", 0.0358, 0.4407, 0.1469], ["O", "4a", 0.0393, 0.0562, 0.1481], ["O", "4a", 0.0487, 0.4408, 0.3974], ["O", "4a", 0.0509, 0.0558, 0.3958], ["O", "4a", 0.0537, 0.2527, 0.8612], ["O", "4a", 0.0593, 0.2512, 0.6895], ["O", "4a", 0.067, 0.7594, 0.8627], ["O", "4a", 0.0705, 0.7481, 0.2696], ["O", "4a", 0.0818, 0.762, 0.6781], ["O", "4a", 0.1477, 0.7469, 0.117], ["O", "4a", 0.1509, 0.4527, 0.7795], ["O", "4a", 0.1546, 0.0645, 0.7805], ["O", "4a", 0.1556, 0.755, 0.4124], ["O", "4a", 0.2112, 0.7593, 0.8881], ["O", "4a", 0.2219, 0.4058, 0.1316], ["O", "4a", 0.2277, 0.4089, 0.4316], ["O", "4a", 0.2341, 0.7237, 0.5405], ["O", "4a", 0.2358, 0.7554, 0.7039]], "relaxed_in": "r²SCAN", "starting_structure": "a measured one from the Crystallography Open Database"}, "notes_on_the_results": {"notes": ["Band gap by G₀W₀: 5.00 eV, indirect, from Γ to a point near k = (0, 0.33, 0). The least direct gap is 5.04 eV, at Γ. Other k-points, in another valley or along a flat band, lie so near an edge in energy that whether the gap is direct is too close to tell. Taken at face value, the conduction band is 0.02 eV higher at the zone-boundary point k = (0, 0.5, 0.5) than at a point near k = (0, 0.33, 0). Here k is in the reciprocal axes of the conventional cell.", "In r²SCAN, G₀W₀'s two edge states lie 3.07 eV apart. With bare exact exchange in place of r²SCAN's exchange and correlation they would lie 16.4 eV apart, so screening takes back 11.4 eV. The quasiparticles' weights Z are 0.75 at the top and 0.72 at the bottom.", "Convergence: 3 k-points, with the screening and the empty bands cut off at 100 eV, give an unconverged 5.12 eV between the final edge states. Extrapolating the mesh, from 2 and 3 points, changes that by −0.01 eV. The DFT code's own correction for the incomplete basis, taken from two further runs on that finer mesh, one without it and one with it and with the program's own choice of bands and screening cutoff, changes those states' separation by −0.11 eV. The numerical error is about ±0.25 eV, mostly from the basis. That error's share from the basis isn't measured for this crystal, but is taken as 40% of the correction, and at least 0.25 eV.", "The compact d levels of Ti converge very slowly with the basis in GW, so where they form a band edge, the gap rests on the DFT code's correction for that basis, and may be off by a few tenths of an eV. But its accuracy isn't established for Ti, where the error may be larger. Spin–orbit coupling changes r²SCAN's gap by under 0.02 eV."], "on_the_method": {"caveats": ["The compact d levels of Ti converge very slowly with the basis in GW, so where they form a band edge, the gap rests on the DFT code's correction for that basis, and may be off by a few tenths of an eV. But its accuracy isn't established for Ti, where the error may be larger.", "The numerical error is about ±0.25 eV, mostly from the basis. That error's share from the basis isn't measured for this crystal, but is taken as 40% of the correction, and at least 0.25 eV."], "uncertainty_of_the_calculation": {"band gap": "0.25 eV"}}}, "run_times": {"this_calculation": ["G₀W₀@r²SCAN quasiparticle energies with their ground state, 2 runs (124 atoms, 4,325 bands, 100 eV screening cutoff): 4.0 min (2 k-points) and 9.1 min (3 k-points) on 60 vCPUs (AMD EPYC).", "G₀W₀@r²SCAN quasiparticle energies without the basis correction, with their ground state (124 atoms, 3 k-points, 4,325 bands, 100 eV screening cutoff): 15 min on 60 vCPUs (Intel Xeon).", "G₀W₀@r²SCAN quasiparticle energies with the basis correction, with their ground state (124 atoms, 3 k-points, 2,589 bands, 100 eV screening cutoff): 3.2 min on 60 vCPUs (Intel Xeon).", "r²SCAN single point with band energies, 2 runs (124 atoms, 6 k-points, bands at 1 k-point): 36 to 37 s each on 16 vCPUs (AMD EPYC).", "r²SCAN+SOC single point with band energies (124 atoms, 6 k-points, with a search for the band edges over many further k-points): 8.8 min on 16 vCPUs (AMD EPYC).", "Together these used 34 vCPU-hours."]}}